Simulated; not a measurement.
{"conductor": "Al2Sc (C15)", "space_group": "Fd-3m (227)", "shape": "a free-standing wire along [110]", "atoms_in_the_bare_cut's_repeat": "Al10Sc5", "nominal_diameter_nm_at_r²SCAN's_lattice": 0.8, "series": ["The wires of Al2Sc (C15) along [110]", "Conductors' bare wires of about 0.8 nm in diameter"], "about": "The ballistic conductance counts the channels that are open along the current, with the atoms at rest. It's the most that this perfect periodic structure could pass, with ideal contacts, and isn't a resistivity: a real line conducts far less once it's longer than a mean free path, and roughness can scatter its surface's states most.", "method": "Plane-wave PAW DFT in VASP, in r²SCAN, PBEsol and RPBE, at 450 eV, with the datasets Al and Sc_sv, about 11 Å of vacuum and no dipole correction. The structure is r²SCAN's, and in PBEsol and RPBE it's scaled evenly to that method's own bulk volume, without being relaxed again. The self-consistent run, which gives the work function, has a Gaussian smearing of 0.06 eV, and k-points that span 60 Å or more. In its fixed potential we took the bands and their slopes at 36 k-points in r²SCAN, on a mesh that is 3 times as fine near the Fermi level. Our own script then continued each level linearly across its cell of that mesh, found the chemical potential at 300 K, and averaged the number of open channels over the electrons' energies. The bulk's values are calculated likewise, along the same direction. The nominal diameter and cross-section are those of a cylinder that holds the conductor's atoms at the bulk's mean volume for an atom. The excess energy is at 0 K, over as much of the bulk crystal as its atoms make. 1 fΩ m² is 10⁻¹⁵ Ω m², and one quantum is 77.5 µS.", "structure_found_by": "Of the round cuts of about this diameter through the crystal, we took the one that breaks the fewest bonds for its girth and keeps near the formula, by a count of bonds and not by DFT. It keeps r²SCAN's bulk lattice along its axis, in the shortest repeat. PBEsol relaxed all its atoms, both as cut and from a shaken start with no symmetry. The shaken one ended no lower, to within 6 meV, so r²SCAN then relaxed the other. Longer repeats and other packings weren't searched, so it needn't be the lowest form, and a real wire might reconstruct or break up. r²SCAN's relaxation has 0.1 eV of smearing, and k-points that span 80 Å or more. With those it also tried a start with parallel moments and one with mixed signs. The cell is 0.171 eV lower with moments, so it was relaxed again with them, and the other methods start from those. Each method's final run also started from larger moments, whose state is taken, with no further relaxation, if it's over 3 meV lower. r²SCAN was also searched again with its final run's settings, from parallel and mixed moments, and the lowest settled state is taken if it's over 3 meV lower, in that method alone and with no further relaxation. Another magnetic order may be lower still.", "tests": "Our sums gave free electrons' exact conductance within 1% in one, two and three dimensions, but they can miscount at a node or a small gap, usually upwards, unless the mesh there is very fine. Several metals' bulk conductances are within about 1% of those that a second code, our DFT code, gave by another method, and CoSi's and CuAl2's within 3%. A finer mesh moved most tested bulks' by at most about 1%. In six wires, of Cu, Ru, Mo, NiAl, CoSi and NbAs, a cutoff of 600 eV, 5 Å more vacuum or denser k-points in the self-consistent run moved r²SCAN's conductance by at most 1.3%, its excess energy by 0.2% and its work function by 0.09 eV (2%). Two other settings matter more. ", "lab_check": "The conductance hasn't been checked against measurements. The work functions missed our check, on 24 clean faces of ten elements, in films of 1.5 nm or more, against Derry, Kern and Worth's recommended values (as arXiv:1902.07811 quotes them). On average r²SCAN's were 0.28 eV (5.9%) off, PBEsol's 0.20 eV (4.2%) and RPBE's 0.41 eV (8.7%), mostly too low, where our mark was 5%. Their changes between faces were 38 to 43% off, against a mark of 35%, though about 89% had the right sign.", "doubts": ["Some of these results are doubtful; see the notes after them."], "results": {"r²SCAN": {"ballistic_conductance_along": {"[110]": {"in_quanta_of_2e2_over_h": 1.09, "per_area_of_the_cross_section_per_fOhm_m2": 0.167, "the_bulk's_per_fOhm_m2": 0.544, "over_the_bulk's": 0.306, "quanta_with_the_chemical_potential_shifted_by_eV": {"-0.2": 1.81, "-0.1": 1.93, "+0.1": 2.37, "+0.2": 2.68}, "percent_in_the_up_spin": 35, "conductivity_over_the_bulk's_if_all_states_had_one_lifetime": 0.209}}, "density_of_states_at_the_chemical_potential_per_eV_and_atom_of_the_conductor": 0.273, "the_bulk's_density_of_states": 0.564, "work_function_eV": 3.62, "excess_energy_eV_per_atom": 0.929, "excess_energy_per_nominal_surface_J_m2": 1.66, "moments_in_the_atoms'_spheres_muB": {"least": -0.01, "most": 0.49, "sum": 1.68}}, "PBEsol": {"lengths_scaled_by": 0.9965, "ballistic_conductance_along": {"[110]": {"in_quanta_of_2e2_over_h": 2.1, "per_area_of_the_cross_section_per_fOhm_m2": 0.324, "the_bulk's_per_fOhm_m2": 0.545, "over_the_bulk's": 0.595, "quanta_with_the_chemical_potential_shifted_by_eV": {"-0.2": 2.22, "-0.1": 2.1, "+0.1": 1.85, "+0.2": 2.85}, "percent_in_the_up_spin": 43, "conductivity_over_the_bulk's_if_all_states_had_one_lifetime": 0.328}}, "density_of_states_at_the_chemical_potential_per_eV_and_atom_of_the_conductor": 0.775, "the_bulk's_density_of_states": 0.627, "work_function_eV": 3.68, "excess_energy_eV_per_atom": 0.947, "excess_energy_per_nominal_surface_J_m2": 1.7, "moments_in_the_atoms'_spheres_muB": {"least": 0.0, "most": 0.34, "sum": 1.07}}, "RPBE": {"lengths_scaled_by": 1.0119, "ballistic_conductance_along": {"[110]": {"in_quanta_of_2e2_over_h": 2.11, "per_area_of_the_cross_section_per_fOhm_m2": 0.317, "the_bulk's_per_fOhm_m2": 0.533, "over_the_bulk's": 0.595, "quanta_with_the_chemical_potential_shifted_by_eV": {"-0.2": 2.21, "-0.1": 2.33, "+0.1": 1.62, "+0.2": 2.68}, "percent_in_the_up_spin": 42, "conductivity_over_the_bulk's_if_all_states_had_one_lifetime": 0.336}}, "density_of_states_at_the_chemical_potential_per_eV_and_atom_of_the_conductor": 0.643, "the_bulk's_density_of_states": 0.631, "work_function_eV": 3.57, "excess_energy_eV_per_atom": 0.81, "excess_energy_per_nominal_surface_J_m2": 1.41, "moments_in_the_atoms'_spheres_muB": {"least": 0.0, "most": 0.39, "sum": 1.33}}}, "agreement_on_the_conductance_per_area": {"[110]": {"range_across_methods_as_percent_of_their_mean": 59, "it_is": "below the bulk's in every method"}}, "inside_the_wire": {"about": "In r²SCAN. The shares of the conductance along [110] weigh each state by its projections on the atoms' spheres, which favour d orbitals.", "a_bond_joins_atoms_of_the_ideal_cut_within_A": 3.76, "percent_of_the_bulk's_bonds_lost": 37, "mean_change_in_a_bond's_length_percent": -2.1, "widest_distance_across_between_nuclei_A": 6.8, "percent_of_atoms_that_lost_a_bond": 93, "percent_of_the_conductance_on_those": 99}, "structure_in_r²SCAN": {"repeat_A": [[5.3436, 0.0, 0.0]], "currents'_directions": {"[110]": [1.0, 0.0, 0.0]}, "atoms_A": [["Al", 2.672, 5.501, 7.761], ["Sc", 0.0, 4.023, 8.348], ["Sc", 0.0, 6.944, 7.126], ["Al", 2.672, 4.001, 9.94], ["Al", 1.329, 4.731, 5.575], ["Al", 4.015, 4.731, 5.575], ["Al", 4.046, 6.348, 9.933], ["Al", 1.298, 6.348, 9.933], ["Sc", 2.672, 2.527, 7.102], ["Al", 2.672, 7.121, 5.724], ["Al", 0.0, 2.485, 5.918], ["Sc", 2.672, 8.31, 8.272], ["Sc", 0.0, 3.95, 11.252], ["Al", 1.348, 1.74, 9.825], ["Al", 3.996, 1.74, 9.825]], "their_moments_muB": [-0.01, 0.36, 0.49, 0.0, -0.01, -0.01, -0.01, -0.01, 0.14, 0.0, 0.05, 0.46, 0.23, 0.0, 0.0]}, "notes_on_the_results": {"doubts": ["It has moments in r²SCAN, unlike the bulk in these runs. r²SCAN tends to overestimate a metal's moments, so they may be too large or spurious.", "In r²SCAN the conductance changes by over half within 0.1 eV of the chemical potential, so a small error in the levels would move it much."]}, "run_times": ["r²SCAN relaxation of a bulk crystal, in VASP, 2 runs (6 atoms): 50 to 64 s each on 16 vCPUs (AMD EPYC, Intel Xeon).", "r²SCAN bands of a bulk crystal, in VASP (6 atoms): 195 s on 32 vCPUs (AMD EPYC).", "PBEsol relaxation of a bulk crystal, in VASP, 2 runs (6 atoms): 15 to 39 s each on 16 vCPUs (AMD EPYC, Intel Xeon).", "PBEsol bands of a bulk crystal, in VASP (6 atoms): 81 s on 32 vCPUs (AMD EPYC).", "RPBE relaxation of a bulk crystal, in VASP, 2 runs (6 atoms): 19 to 61 s each on 16 vCPUs (Intel Xeon).", "RPBE bands of a bulk crystal, in VASP (6 atoms): 93 s on 32 vCPUs (AMD EPYC).", "PBEsol relaxation of a wire, in VASP, 2 runs (15 atoms): 154 to 164 s each on 32 vCPUs (AMD EPYC, Intel Xeon).", "r²SCAN relaxation of a wire, in VASP, 2 runs (15 atoms): 321 to 383 s each on 32 vCPUs (AMD EPYC).", "r²SCAN single point of a wire, in VASP, 5 runs (15 atoms): 285 to 727 s each on 32 vCPUs (AMD EPYC, Intel Xeon).", "r²SCAN relaxation of a wire, in VASP, which ended unfinished (15 atoms): 820 s on 32 vCPUs (AMD EPYC).", "r²SCAN bands of a wire, in VASP (15 atoms): 1,524 s on 32 vCPUs (AMD EPYC).", "r²SCAN single point of a bulk crystal, in VASP (6 atoms): 273 s on 16 vCPUs (Intel Xeon).", "PBEsol bands of a wire, in VASP (15 atoms): 556 s on 32 vCPUs (AMD EPYC).", "PBEsol single point of a wire, in VASP (15 atoms): 179 s on 32 vCPUs (AMD EPYC).", "PBEsol single point of a bulk crystal, in VASP (6 atoms): 105 s on 16 vCPUs (Intel Xeon).", "RPBE bands of a wire, in VASP (15 atoms): 718 s on 32 vCPUs (AMD EPYC).", "RPBE single point of a wire, in VASP (15 atoms): 158 s on 32 vCPUs (AMD EPYC).", "RPBE single point of a bulk crystal, in VASP (6 atoms): 98 s on 16 vCPUs (AMD EPYC)."]}